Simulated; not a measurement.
{"formula": "CdCON2H4Cl2", "space_group": "P-1", "property": "point defect", "of": {"defect": "Eu on Cd's site"}, "method": {"name": "r²SCAN+rVV10 supercell at one k-point, searched from several starting structures in PBEsol, relaxed in VASP, given its energies by single points in our DFT code, corrected for its size, and set against HSE06's band edges", "program": "VASP 6.6.1 for the supercells' structures, with our DFT code for their energies, our DFT code for the band edges and the permittivity, and pydefect 0.10.1 for the correction", "known_error": "Levels of a 4f shell weren't checked against measurement, but in r²SCAN Eu's lay 1.1 and 2.9 eV nearer the valence band, in two crystals, than an empirical model of spectra puts them; formation energies were 0.5 eV off for Schottky and Frenkel pairs, nearly all in halides, and a like calculation of neutral oxygen vacancies was 0.8 eV off. All those tests but the oxygen vacancies' had VASP's energies for the supercells, and not our DFT code's. The cells weren't relaxed again in our DFT code, which would usually change the energies only slightly. A capture's relaxation and emission peak are more sensitive to that."}, "notes": ["Charges from +1 to −3 were calculated, in a supercell of 88 atoms whose images lie 10.4 Å apart. There, at one mean-value k-point, away from Γ, VASP relaxed 20 defect structures with PBEsol, and then, with r²SCAN+rVV10, the best at each charge that the defect held. A relaxation stops, often at its first step in the second functional, once it is predicted to gain under 4 meV more in the first or 8 meV in the second, and that gain is counted. One that runs out of steps may have up to 50 meV left. The size correction (after Kumagai and Oba) uses a static permittivity of 4.6 to 6.9 by axis.", "The remaining notes are on the crystal's structure and ground state.", "The gap in r²SCAN+rVV10 is typically 20 to 30% too narrow, by our tests."], "caution": "Some of these results are doubtful; see the notes after them.", "structure": {"cell": {"a": 3.739, "b": 8.072, "c": 9.648, "alpha": 76.63, "beta": 85.81, "gamma": 83.45}, "sites": [["Cd", "2i", 0.2633, 0.3823, 0.1828], ["C", "2i", 0.3221, 0.9713, 0.3135], ["O", "2i", 0.2145, 0.1228, 0.3245], ["N", "2i", 0.2288, 0.8386, 0.4151], ["N", "2i", 0.4802, 0.0613, 0.8011], ["H", "2i", 0.0828, 0.8579, 0.5041], ["H", "2i", 0.3343, 0.7182, 0.4134], ["H", "2i", 0.3727, 0.182, 0.801], ["H", "2i", 0.3698, 0.964, 0.8697], ["Cl", "2i", 0.19, 0.695, 0.9894], ["Cl", "2i", 0.2933, 0.5015, 0.6816]], "relaxed_in": "r²SCAN+rVV10", "starting_structure": "a measured one from the Crystallography Open Database"}, "values": {"host_band_gap_eV": 5.25, "stable_charges": [1, 0, -2], "transition_levels": [{"charges": "+1/0", "above_valence_band_eV": 1.99, "below_conduction_band_eV": 3.27}, {"charges": "0/-2", "above_valence_band_eV": 4.72, "below_conduction_band_eV": 0.54}], "formation_energy_with_fermi_level_at_valence_band_top_eV": {"+1": -1.26, "0": 0.72, "-1": 5.78, "-2": 10.16, "-3": 16.27}, "formation_energy_with_fermi_level_in_mid_gap_eV": 0.72, "growth_for_these_energies": {"chemical_potentials_from_elements_at_0_K_eV": {"Eu": -5.38, "Cd": -0.91}, "in_equilibrium_with": ["the phases into which the crystal would decompose, in its place", "solid CdCO₃ from the Materials Project", "solid NH₄Cl from the Materials Project", "solid Cd(NH₃)₂Cl₂ from the Materials Project", "solid NH₄CdCl₃ from the Materials Project", "solid EuCO₃ from the Materials Project"]}, "unpaired_electrons": {"+1": 6, "0": 7, "-2": 7}, "capture_of_a_carrier": {"charge_before": 1, "captures": "electron", "zero_phonon_line_eV": 3.27, "relaxation_energy_eV": null, "mean_phonon_energy_meV": null, "huang_rhys_factor": null, "classical_barrier_to_nonradiative_capture_eV": null, "emission_peak_if_radiative_eV": null, "emission_width_at_300_K_eV": null}}, "ground_state": {"method": "r²SCAN+rVV10", "program": "our DFT code", "energy_above_hull_meV_per_atom": 11, "magnetic_order": "none"}, "notes_on_the_results": {"notes": ["Aligned by the mean electrostatic potential, HSE06's valence-band top lies 0.66 eV below r²SCAN+rVV10's, and its conduction-band bottom 0.32 eV above r²SCAN+rVV10's, whose gap is 4.28 eV with the supercell's settings. Unless it is said below, a deep level stays put while those edges move, so its depth changes by that edge's shift.", "The formation energies and levels are from single points in our DFT code with r²SCAN+rVV10, at the same k-point, on the structures that VASP relaxed: the perfect cell's and the defect's at charges of +1, 0, −1, −2 and −3. The elements' energies are our DFT code's too, as the chemical potentials are. The structures, the spins, the orbitals that decide which states count and the relaxation that follows a capture are VASP's. So are r²SCAN's own gap and band edges above, and the energy by which the perfect crystal traps a carrier, which therefore compares only roughly with the energies here.", "The level (0/−2) takes more than one electron at once (negative U), and there the charge −1 lies 0.34 eV higher.", "At a charge of +1, with six unpaired electrons and 96% of the atoms' spin on one Eu, it has 1 O at 2.22 Å and 5 Cl at 2.70 to 2.81 Å, where Cd had 1 O at 2.24 Å and 5 Cl at 2.57 to 2.77 Å. At a charge of 0, with seven unpaired electrons and 99% of the atoms' spin on one Eu, it has 1 O at 2.35 Å and 5 Cl at 2.77 to 2.92 Å, where Cd had 1 O at 2.24 Å and 5 Cl at 2.57 to 2.77 Å. At a charge of −2, with seven unpaired electrons and 99% of the atoms' spin on one Eu, it has 1 O at 2.51 Å and 5 Cl at 2.82 to 2.86 Å, where Cd had 1 O at 2.24 Å and 5 Cl at 2.57 to 2.77 Å, and lies 0.4 Å off the site, and 2 Cl atoms have moved 1.1 Å off their sites.", "By these energies the crystal can't form from Cl₂, H₂, N₂ and O₂ at 1000 K and 1 bar (−1.20 eV for Cl, −0.71 eV for H, −1.03 eV for N and −1.10 eV for O), so, of the growths that its competing phases allow, the one that needs the least of those gases is taken, whether or not it is the best. These energies put the crystal 8 meV per atom above its competing phases of other formulas, which is within the functional's error, so it is taken as level with them, which narrows the chemical potentials' range or fixes them.", "At a charge of +1 the defect can capture an electron from the conduction-band bottom, which frees 3.27 eV. The energy that the atoms then give to phonons is uncertain, since before they move the captured carrier may lie partly in a band, so it isn't given, and nor is what follows from it. Any error in HSE06's gap passes into these energies. Transitions within Eu's own d or f shells weren't calculated. The electron is taken from its band's edge, though by this method it first traps itself in this crystal, by 0.65 eV, which would lower the zero-phonon line by as much.", "At a charge of −3 at least one starting structure didn't settle, or rearranged the whole cell, and is left out. Where Eu has a partly filled d or f shell, its levels are less sure, since r²SCAN misplaces such a shell. Spin–orbit coupling is left out, though it is strong in the f shell of Eu.", "With the Fermi level less than 1.26 eV above the valence-band top, or less than 0.17 eV below the conduction-band bottom, its energy is below zero, so it would form until it had pushed the Fermi level back.", "The size correction reaches 2.3 eV, so the energy at a charge of −3 is less sure. By this method, the last electron at a charge of −2 is bound hardly more deeply, if at all, than one that traps itself in the perfect crystal, which gains 0.65 eV with its self-interaction avoided. So it may belong or pass to the host, and that charge may not be stable. Each charge's spin was set by Hund's rule. Only the nearest neighbours are listed, so longer bonds may be left out. HSE06 often makes so wide a gap too narrow, by a few tenths of an eV or, in the widest, by over 2 eV, so levels may lie further from one edge or both than is given, and one just inside the true gap may be missed. The edges' error also passes into the formation energies of charged states, and of those with a shallow or localised carrier."]}, "run_times": {"this_property": ["Our DFT code, r²SCAN single point (22 atoms, 36 k-points): 17 s on 4 vCPUs (AMD EPYC).", "Our DFT code, r²SCAN single point (22 atoms, 144 k-points): 12 s on 16 vCPUs (AMD EPYC).", "Our DFT code, r²SCAN single point with band energies, 2 runs (22 atoms, 36 k-points): 7 s (bands at 29 k-points) and 14 s (bands at 131 k-points) on 16 vCPUs (AMD EPYC).", "Our DFT code, HSE06 single point with band energies (22 atoms, 20 k-points, bands at 2 k-points): 46 s on 16 vCPUs (AMD EPYC).", "Our DFT code, r²SCAN single point with band energies (22 atoms, 96 k-points, bands at 4 k-points): 9 s on 16 vCPUs (AMD EPYC).", "Our DFT code, r²SCAN DFPT Γ-point phonons, permittivity and Born charges with their ground state (22 atoms, 36 k-points, further k-points of its own for the field's response): 41 s on 16 vCPUs (AMD EPYC).", "pydefect, finite-size charge corrections, 24 runs: 2 to 3 s each on 4 vCPUs, summing to 62 s.", "Our DFT code, r²SCAN+rVV10 single point, 6 runs (88 atoms, 1 k-point): from 22 s to 79 s (spin-polarised, charged cell) on 4 vCPUs (Intel Xeon), summing to 6.2 min.", "Our DFT code, r²SCAN+rVV10 single point with band energies (22 atoms, 96 k-points, bands at 4 k-points): 77 s on 4 vCPUs (Intel Xeon).", "Its runs, timed or not, include those on the perfect crystal, and any on an element, but not those behind its hull of competing phases."]}}